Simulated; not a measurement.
{"step": "CCHCCCH(C)O* → CCHCC* + CCHO*", "face": "Ru(10-15)", "about": "Part of a network of reactions for the thermal atomic layer deposition of Ru on itself. The slab was cut from the crystal at rev-vdW-DF2's lattice (a = 2.711, c = 4.276 Å), and is 7.2 Å thick, with its lowest 50% of atoms held. It has narrow (0001) terraces, between steps of both close-packed sorts. In rev-vdW-DF2's tests of this slab with Cl, CO and an adatom, a finer k-mesh than the energies' moved an energy of adsorption by up to 0.01 eV (0.6%), a wider cell (where the site was the same) by 0.01 eV (0.6%), and more held layers by 0.13 eV (7.0%), where the percentages are of those energies' mean size.", "method": "Plane-wave PAW DFT in our DFT code. rev-vdW-DF2 made the structures and vibrations, from starts that learned potentials proposed, and r²SCAN+rVV10, optB88-vdW and RPBE are single points on those structures. optB88-vdW is close kin to rev-vdW-DF2, so their agreement shows little, and RPBE has no dispersion, so it binds large fragments too weakly. A star marks what is adsorbed. Each fragment is alone in its cell on a clean face, where a film that grows is crowded and rough. Energies are electronic, with no zero-point energy unless they say so. The slab is Ru80, with its lowest 40 atoms held, in a cell of 1.35 nm² by 22.5 Å, with a dipole correction. Its k-mesh is 2×2 shifted for structures and 3×3 for energies, which are extrapolated from a Gaussian smearing of 0.2 eV. Each energy had a search for lower electronic states. rev-vdW-DF2's also tested for a magnet, and the other methods have spin only where it found one. Wavenumbers are with the slab held still, so by the reduced mass the stretch of a bond to one of its atoms is too low, by up to about half where that atom is much the lighter. Reactants and products are each at their lowest found, and apart, from runs that aren't among those timed here. Atoms count as bonded within 1.22 times the sum of their covalent radii plus 0.1 Å, and hollows of different stacking aren't told apart.", "search": "The learned potential PET-MAD began 18 scans and 40 guesses with the bonds half made, and refined the lowest, which it also tried at 24 other places. Another learned potential climbed from 32 copies of the lowest tops. DFT tried 4 of the lowest paths, and a lower one may exist. Moves between sites and conformers are taken to be faster than the step. One calculator jumped between all these structures, which is the likely cause of any warning on its trajectory's energy.", "known_errors": ["Against 15 barriers of small molecules on Ru, Rh, Ir and NiAl, derived from measurements (three are those of functionals that match molecular beams, one of them RPBE), the mean absolute error was 0.41 eV (46% of the mean size) in rev-vdW-DF2, 0.50 (55%) in r²SCAN+rVV10, 0.35 (39%) in optB88-vdW and 0.16 (18%) in RPBE. On average rev-vdW-DF2 put the 7 from the gas 0.56 eV (77%) too low, the 5 splittings on the surface 0.29 eV (31%) too low and the 3 recombinations 0.28 eV (22%) too high. In rev-vdW-DF2, 29 differences between them of over 0.2 eV (0.87 on average) were 58% off, and 86% had the right sign. So rev-vdW-DF2 missed our pass mark (0.2 eV and 25%, with differences under 50% off and 85% right in sign). RPBE met it. Trends between faces are barely tested. No measured case had a halogen, a precursor or a large ligand, or was on Mo or a silicide.", "A random 162 steps were searched again on PET-MAD alone, about three times as hard and from another seed. In rev-vdW-DF2 its top was over 0.1 eV lower (about 14% of a typical barrier) in 24, and that much higher in 11. Only 10 of the lower ones were converged saddles that lead to the products, and those were at most 0.5 eV lower.", "As a test of the program alone, VASP made r²SCAN+rVV10 single points on the same structures for 1099 steps of smaller fragments without spin. Its barriers differed from our DFT code's by a mean 0.004 eV (0.6% of their mean size), and by at most 0.03."], "outcome": "The top is a saddle that was converged on DFT's forces, with a negative curvature along its mode. DFT relaxations from its two sides gave the structures before and after it. Those could stop at 0.05 eV/Å, so either may be a shelf and no true minimum.", "top_above_the_reactants_eV": {"rev-vdW-DF2": 0.49, "r²SCAN+rVV10": 0.5, "optB88-vdW": 0.52, "RPBE": 0.53, "range": "0.04 eV, 8% of their mean size (0.03 eV without RPBE)"}, "reaction_energy_eV": {"rev-vdW-DF2": -1.11, "r²SCAN+rVV10": -1.23, "optB88-vdW": -1.16, "RPBE": -1.31, "range": "0.20 eV, 17% of their mean size (0.12 eV without RPBE)", "signs": "agree"}, "rates": {"about": "By transition-state theory, at kT/h over the highest in free energy of the top and the two sides, with no tunnelling, diffusion or count of equivalent paths. Where two fragments meet, a constant is per site, and is to be multiplied by both coverages. The adsorbate's atoms vibrate harmonically on a rigid slab, with imaginary modes and those under 50 cm⁻¹ raised to that, which understates the entropy of what is loosely bound.", "°C": [200, 300, 400], "forward": {"rev-vdW-DF2_zero_point_change_to_the_top_eV": -0.07, "rev-vdW-DF2_prefactor_over_the_top_at_300_°C_per_s": "1.8e+13", "log10_rate_constant_per_s": {"rev-vdW-DF2": [8.6, 9.5, 10.1], "r²SCAN+rVV10": [8.6, 9.5, 10.1], "optB88-vdW": [8.4, 9.3, 10.0], "RPBE": [8.3, 9.2, 9.9], "range": [0.3, 0.3, 0.2], "range_without_RPBE": [0.2, 0.2, 0.1]}}, "backward": {"rev-vdW-DF2_zero_point_change_to_the_top_eV": -0.06, "rev-vdW-DF2_prefactor_over_the_top_at_300_°C_per_s": "3.0e+12", "log10_rate_constant_per_s": {"rev-vdW-DF2": [-4.0, -1.1, 0.9], "r²SCAN+rVV10": [-5.3, -2.2, 0.0], "optB88-vdW": [-4.7, -1.7, 0.4], "RPBE": [-6.4, -3.1, -0.8], "range": [2.4, 2.0, 1.7], "range_without_RPBE": [1.3, 1.1, 0.9]}}}, "in_rev-vdW-DF2": {"apart": {"CCHCCCH(C)O*": "C to 3 Ru (×2); C to 1 Ru; C to 2 Ru (×2); O to 2 Ru", "CCHO*": "C to 3 Ru; C to 1 Ru; O to 2 Ru", "CCHCC*": "C to 4 Ru; C to 2 Ru; C to 1 Ru; C to 3 Ru"}, "along_the_path": {"before": {"eV_against_the_top_on_the_structures_mesh": -0.5, "parting_C5–C6_Å": 1.55, "bonded": "C to 3 Ru (×2); C to 1 Ru; C to 2 Ru (×2); O to 2 Ru"}, "top": {"eV_against_the_top_on_the_structures_mesh": 0.0, "parting_C5–C6_Å": 1.95, "bonded": "C to 4 Ru; C to 2 Ru (×2); C to 3 Ru (×2); O to 2 Ru"}, "after": {"eV_against_the_top_on_the_structures_mesh": -0.93, "parting_C5–C6_Å": 2.78, "bonded": "C to 4 Ru (×2); C to 2 Ru (×2); C to 1 Ru; C to 3 Ru; O to 1 Ru"}}, "at_the_top": {"bonds_to_the_slab_Å": {"C1–Ru(s)": [2.05, 2.05, 2.27, 2.39], "C2–Ru(s)": [2.22, 2.44], "C4–Ru(s)": [2.12, 2.2], "C5–Ru(s)": [2.06, 2.17, 2.5], "C8–Ru(s)": [1.98, 2.02, 2.08], "O9–Ru(s)": [2.12, 2.17]}, "own_bonds_Å": {"C1–C2": 1.45, "C2–H3": 1.13, "C2–C4": 1.48, "C4–C5": 1.43, "C6–H7": 1.1, "C6–C8": 1.46, "C6–O9": 1.38}, "bader_charge_e": -2.15, "bader_charges_e": {"C1": -0.53, "C2": -0.13, "H3": 0.05, "C4": -0.24, "C5": -0.43, "C6": 0.55, "H7": 0.1, "C8": -0.49, "O9": -1.02}, "work_function_eV": {"clean": 4.87, "with_it": 4.82}, "d_band_centre_of_the_bonded_atoms_when_clean_eV": -1.46, "largest_move_of_a_slab_atom_Å": 0.21, "wavenumbers_cm-1": "526i 204 236 287 312 317 354 367 384 398 432 439 459 533 655 690 832 868 931 1017 1063 1108 1140 1198 1230 2656 2968", "structure_Å": "C1 0.00 0.00 0.25; C2 -1.13 -0.80 0.67; H3 -2.04 -0.33 1.14; C4 -1.10 -2.27 0.51; C5 0.10 -3.04 0.40; C6 0.04 -4.87 1.09; H7 -0.51 -4.67 2.02; C8 -0.64 -5.49 -0.04; O9 1.35 -5.25 1.28; Ru(s) -0.94 1.33 -1.49; Ru(s) -0.68 -1.34 -1.44; Ru(s) 1.27 1.57 -0.10; Ru(s) 1.65 -1.16 -0.13; Ru(s) -3.06 -0.25 -0.72; Ru(s) -2.76 -2.94 -0.63; Ru(s) -0.32 -4.03 -1.48; Ru(s) 2.00 -3.67 -0.05; Ru(s) -0.03 -6.80 -1.45; Ru(s) -2.52 -5.68 -0.64; Ru(s) 2.27 -6.60 -0.07"}}, "run_times": ["a search for a fragment's poses with the learned potential PET-MAD (89 atoms): 744 s on 16 vCPUs (AMD EPYC).", "a search for a step's saddles with the learned potential PET-MAD (89 atoms): 1,713 s on 16 vCPUs (Intel Xeon).", "rev-vdW-DF2 search for a saddle and its ends in our DFT code, with the learned potential PET-MAD choosing the steps, 2 runs (89 atoms): 730 to 1,633 s each on 16 vCPUs (AMD EPYC, Intel Xeon).", "rev-vdW-DF2 relaxation of a slab in our DFT code (80 atoms): 45 s on 16 vCPUs (AMD EPYC).", "rev-vdW-DF2 single point on a slab in our DFT code, with a search for lower electronic states, 3 runs (80 to 89 atoms): 29 to 567 s each on 16 vCPUs (AMD EPYC).", "r²SCAN+rVV10 single point on a slab in our DFT code, with a search for lower electronic states, 2 runs (80 to 89 atoms): 156 to 195 s each on 16 vCPUs (AMD EPYC).", "optB88-vdW single point on a slab in our DFT code, with a search for lower electronic states, 2 runs (80 to 89 atoms): 54 to 213 s each on 16 vCPUs (AMD EPYC, Intel Xeon).", "RPBE single point on a slab in our DFT code, with a search for lower electronic states, 2 runs (80 to 89 atoms): 37 to 113 s each on 16 vCPUs (AMD EPYC, Intel Xeon).", "searches for saddles and their ends with a learned potential, and not DFT (89 atoms): 18 s on one shared H100.", "rev-vdW-DF2 force constants of an adsorbate by finite differences in our DFT code, 2 runs (89 atoms): 567 to 2,257 s each on 16 vCPUs (AMD EPYC, Intel Xeon)."]}